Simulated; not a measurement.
{"material": "amorphous SiO₂/largely crystalline HfO₂ with an oxide layer of Mg", "family": "dipole layers between amorphous silica and largely crystalline hafnia", "design": {"dopant": "Mg", "codopant": null, "share": 50}, "added_cations_1e14_per_cm2": {"Mg": 7.26}, "method": "Learned potentials made this structure. NEP89 quenched the two films, and PET-MAD relaxed them, and then, with every mass set to 25 u, melted the middle of the stack at 5000 K, held it at 3200 K for 4.5 ps, cooled it to 1400 K in 9 ps and then to 100 K, and relaxed it. r²SCAN at 500 eV (PAW, Γ point, dipole correction) then relaxed it for up to 12 steps, towards 0.12 eV/Å. Atoms tagged 0 stayed where the potentials put them, and those tagged 2 moved as one body. A threshold shift is the vacuum step of a blank, which is the same stack with a layer of HfO₂, less this stack's.", "check_against_measurements": "This method missed its check: for six elements, differences between mean shifts were 0.32 V off, where 0.25 was allowed and predicting no change gives 0.44. That supports a large change's direction, and not its size. The other quantities are unchecked.", "limits": "There is no silicon channel, gate metal or fixed charge, and the layer was put at the interface by hand. The potentials have no explicit long-range electrostatics. PET-MAD's energies favour large dipoles more than r²SCAN's do, so it probably exaggerates differences between layers. The slab's free faces can set its gap.", "note": "This is one small glass. Its step scatters by about 0.8 V from glass to glass, so only the mean of many is a prediction. A state's shares are as the DFT code divides it among the atoms, and another division would give other shares.", "caution": "Some of these results are doubtful; see the notes after them.", "zero_of_the_shifts": "The blank only adds HfO₂ to HfO₂, which should shift nothing, yet its vacuum step lies 0.26 ± 0.05 V from that of the stack with no layer, for an unknown cause. So the zero of these shifts is unsure by about that much, and those from the blank were mostly more negative than the measured ones.", "threshold_shift_of_all_cells_V": {"mean": -0.404, "standard_error": 0.085, "cells": 128, "mean_from_the_stack_with_no_layer": -0.139}, "r2SCAN": {"vacuum_step_hafnia_less_silica_eV": -2.861, "slab_gap_eV": 2.473, "highest_filled_state_shares": {"O": 0.95, "Si": 0.04, "Hf": 0.0, "Mg": 0.01}, "lowest_empty_state_shares": {"O": 0.39, "Si": 0.0, "Hf": 0.61, "Mg": 0.0}, "threshold_shift_V": 1.317, "largest_force_left_eV_per_angstrom": 0.11, "dopants": {"Mg": {"effective_coordination_number": 3.89, "oxygen_bond_angstrom": 2.022, "share_of_its_oxygens_on_Si": 0.77, "share_of_its_oxygens_on_Hf": 0.5}}, "Si_O_Si_bridges": 37, "oxygens_on_one_Si": 22, "O_O_bonds": 0}, "structure_from_the_learned_potentials": {"cell_angstrom": [10.5, 10.5, 28.0], "elements": "O Si Si Si O O O Si O O O O O O O Si O O Si Si O O Si O O Si O O Si O Si O Si O Si O O O Si O O O O O Si Si O O O Si O O O O Si O O Si O O O O O Si O Si O Si Si Si O O O O O Hf O Hf O O Hf Hf Hf Hf Hf O O O Hf O O O O Hf O Hf O O O O O O O O O O O O O Hf O Hf Hf O Hf Hf O O O O Hf Hf O O O Hf O O Hf O Hf Hf Hf O O O Hf O O O O Hf O O O Mg Mg Mg Mg Mg Mg O O Mg O Mg O O O O", "tags": "1110101001101010110001001000111010000111111011110110101010000101001110101111211111112121212222212212122212221221222111112111222111222211221221211111111111111111", "positions_angstrom": [[2.484, 8.312, 13.211], [5.801, 8.568, 10.231], [0.903, 3.224, 12.946], [6.634, 8.382, 7.434], [10.476, 7.811, 14.091], [3.826, 2.789, 8.748], [7.348, 5.168, 11.107], [9.465, 2.589, 8.201], [0.504, 2.255, 7.737], [9.623, 5.64, 15.598], [4.686, 4.568, 10.662], [0.215, 10.23, 7.695], [7.072, 7.1, 13.793], [9.564, 5.928, 6.014], [4.277, 9.188, 10.365], [0.152, 10.073, 6.059], [0.251, 2.15, 11.968], [7.918, 3.819, 14.858], [8.408, 1.641, 5.764], [4.251, 2.934, 7.209], [5.741, 6.997, 7.435], [6.833, 0.795, 14.324], [5.97, 5.375, 7.356], [7.142, 5.053, 6.292], [0.003, 3.716, 14.241], [5.689, 0.572, 6.026], [8.088, 7.968, 6.89], [10.138, 7.206, 8.324], [9.639, 1.219, 11.084], [2.233, 2.682, 13.676], [6.016, 5.4, 10.221], [8.391, 1.663, 7.399], [3.52, 3.573, 10.115], [6.766, 9.087, 8.876], [2.854, 0.858, 6.072], [1.548, 0.157, 5.4], [4.211, 0.313, 5.356], [9.801, 10.177, 10.75], [1.198, 5.309, 10.802], [9.38, 1.085, 14.893], [3.498, 2.379, 11.271], [1.689, 6.813, 10.806], [1.535, 0.807, 9.867], [4.683, 4.481, 6.909], [1.541, 7.564, 14.306], [5.8, 7.772, 13.129], [4.632, 6.7, 12.634], [9.29, 2.179, 9.784], [3.076, 2.492, 6.147], [8.336, 0.589, 13.71], [1.479, 4.616, 12.292], [6.43, 4.784, 8.792], [10.101, 5.02, 10.567], [9.149, 4.119, 7.805], [9.177, 4.693, 14.346], [2.651, 0.53, 7.682], [5.571, 6.945, 10.05], [9.586, 7.378, 6.791], [9.504, 0.503, 5.366], [8.792, 3.213, 5.366], [6.974, 1.133, 5.176], [2.129, 4.337, 9.872], [6.045, 9.573, 6.521], [6.187, 0.415, 15.782], [5.433, 1.809, 7.063], [8.686, 4.574, 6.311], [1.562, 0.497, 15.226], [8.859, 5.733, 11.326], [3.617, 2.228, 12.948], [1.196, 0.878, 8.316], [8.423, 1.285, 12.262], [10.424, 8.464, 5.894], [2.624, 0.471, 18.078], [3.624, 0.599, 12.983], [1.411, 2.922, 19.133], [10.356, 9.655, 15.349], [10.173, 1.321, 21.009], [1.254, 4.873, 16.346], [4.95, 7.769, 19.193], [6.742, 6.891, 17.344], [3.364, 3.764, 18.608], [9.947, 3.78, 18.752], [1.456, 1.486, 16.923], [6.646, 8.78, 18.396], [6.673, 5.1, 22.398], [0.148, 5.539, 17.912], [4.924, 9.052, 22.762], [4.935, 5.026, 18.526], [4.924, 7.684, 21.292], [2.741, 5.556, 17.536], [3.168, 3.849, 20.812], [6.672, 6.567, 21.003], [10.176, 3.849, 20.815], [10.172, 5.098, 22.4], [3.171, 1.32, 21.006], [6.652, 1.316, 18.719], [4.92, 3.802, 22.762], [1.425, 9.048, 22.764], [9.082, 5.457, 12.95], [10.172, 6.568, 21.007], [5.019, 8.818, 14.108], [1.425, 3.801, 22.774], [1.422, 0.991, 22.824], [8.422, 0.995, 22.823], [4.934, 2.492, 19.158], [8.419, 6.246, 22.821], [6.68, 3.847, 20.814], [4.924, 0.993, 22.816], [8.274, 4.92, 18.419], [4.923, 2.434, 21.291], [6.68, 9.097, 20.808], [3.403, 9.8, 14.635], [1.422, 7.683, 21.289], [1.422, 6.245, 22.821], [8.423, 7.685, 21.29], [10.0, 9.27, 18.659], [2.003, 6.029, 14.744], [1.39, 8.48, 19.03], [4.586, 0.549, 15.701], [9.647, 8.329, 16.843], [10.173, 10.345, 22.395], [3.339, 9.229, 18.614], [10.396, 0.2, 17.303], [10.366, 3.056, 16.896], [3.174, 6.569, 21.007], [6.675, 10.348, 22.394], [10.175, 9.097, 20.808], [8.4, 2.449, 19.184], [8.778, 6.505, 17.282], [2.529, 3.241, 16.731], [1.422, 2.436, 21.298], [8.425, 2.438, 21.296], [3.172, 10.344, 22.393], [8.428, 3.803, 22.773], [8.051, 10.283, 18.82], [6.376, 8.65, 11.766], [3.172, 5.097, 22.398], [6.676, 1.319, 21.004], [3.921, 8.326, 16.915], [4.924, 6.245, 22.824], [8.426, 9.051, 22.765], [4.626, 6.441, 17.076], [3.172, 9.096, 20.807], [5.303, 10.315, 18.736], [8.842, 9.563, 13.837], [3.278, 7.657, 11.482], [6.627, 5.2, 19.323], [8.744, 7.798, 13.095], [3.207, 0.371, 10.679], [3.763, 5.325, 13.769], [8.639, 2.383, 16.069], [8.978, 7.32, 11.191], [8.523, 7.743, 19.095], [6.0, 3.945, 14.74], [4.658, 3.328, 13.504], [9.952, 8.436, 9.833], [1.756, 8.621, 15.545], [6.741, 9.604, 16.53], [4.862, 5.371, 15.441], [6.806, 1.726, 16.722]]}, "structure_after_r2SCAN": {"cell_angstrom": [10.5, 10.5, 28.0], "elements": "O Si Si Si O O O Si O O O O O O O Si O O Si Si O O Si O O Si O O Si O Si O Si O Si O O O Si O O O O O Si Si O O O Si O O O O Si O O Si O O O O O Si O Si O Si Si Si O O O O O Hf O Hf O O Hf Hf Hf Hf Hf O O O Hf O O O O Hf O Hf O O O O O O O O O O O O O Hf O Hf Hf O Hf Hf O O O O Hf Hf O O O Hf O O Hf O Hf Hf Hf O O O Hf O O O O Hf O O O Mg Mg Mg Mg Mg Mg O O Mg O Mg O O O O", "tags": "1110101001101010110001001000111010000111111011110110101010000101001110101111211111112121212222212212122212221221222111112111222111222211221221211111111111111111", "positions_angstrom": [[2.362, 8.678, 12.918], [5.79, 8.634, 10.193], [0.851, 3.388, 12.815], [6.634, 8.382, 7.434], [10.266, 8.258, 13.581], [3.826, 2.789, 8.748], [7.263, 5.224, 11.116], [9.465, 2.589, 8.201], [0.504, 2.255, 7.737], [9.47, 6.054, 15.301], [4.58, 4.711, 10.557], [0.215, 10.23, 7.695], [6.817, 7.004, 13.612], [9.564, 5.928, 6.014], [4.291, 9.3, 10.333], [0.152, 10.073, 6.059], [0.182, 2.209, 11.981], [7.787, 4.224, 14.499], [8.408, 1.641, 5.764], [4.251, 2.934, 7.209], [5.741, 6.997, 7.435], [6.555, 1.177, 14.026], [5.97, 5.375, 7.356], [7.142, 5.053, 6.292], [-0.076, 4.021, 14.04], [5.689, 0.572, 6.026], [8.088, 7.968, 6.89], [10.138, 7.206, 8.324], [9.598, 1.277, 11.054], [2.195, 2.965, 13.624], [5.961, 5.463, 10.171], [8.391, 1.663, 7.399], [3.427, 3.711, 10.002], [6.766, 9.087, 8.876], [2.854, 0.858, 6.072], [1.548, 0.157, 5.4], [4.211, 0.313, 5.356], [9.765, 10.216, 10.808], [1.099, 5.44, 10.575], [9.139, 1.372, 14.605], [3.318, 2.609, 11.214], [1.524, 6.966, 10.688], [1.513, 0.8, 9.872], [4.683, 4.481, 6.909], [1.302, 7.912, 13.884], [5.573, 7.862, 13.029], [4.408, 6.85, 12.461], [9.302, 2.229, 9.766], [3.076, 2.492, 6.147], [8.042, 0.827, 13.497], [1.436, 4.71, 12.046], [6.43, 4.784, 8.792], [10.004, 5.122, 10.378], [9.149, 4.119, 7.805], [9.111, 5.032, 14.082], [2.651, 0.53, 7.682], [5.572, 7.019, 10.019], [9.586, 7.378, 6.791], [9.504, 0.503, 5.366], [8.792, 3.213, 5.366], [6.974, 1.133, 5.176], [2.081, 4.527, 9.632], [6.045, 9.573, 6.521], [5.929, 0.882, 15.503], [5.433, 1.809, 7.063], [8.686, 4.574, 6.311], [1.374, 0.73, 14.856], [8.774, 5.889, 11.101], [3.602, 2.515, 12.871], [1.196, 0.878, 8.316], [8.251, 1.436, 12.034], [10.424, 8.464, 5.894], [2.404, 1.042, 17.679], [3.624, 0.875, 12.873], [1.191, 3.514, 18.831], [10.135, 9.954, 14.984], [9.939, 1.933, 20.659], [1.023, 5.361, 16.03], [4.686, 8.344, 18.83], [6.504, 7.362, 17.07], [3.132, 4.29, 18.245], [9.732, 4.263, 18.402], [1.246, 1.922, 16.418], [6.432, 9.3, 18.064], [6.439, 5.712, 22.047], [-0.085, 6.027, 17.604], [4.69, 9.664, 22.412], [4.677, 5.584, 18.185], [4.69, 8.296, 20.942], [2.503, 6.095, 17.17], [2.934, 4.462, 20.462], [6.438, 7.18, 20.653], [9.942, 4.462, 20.465], [9.938, 5.711, 22.05], [2.937, 1.933, 20.656], [6.423, 1.857, 18.406], [4.686, 4.415, 22.412], [1.191, 9.661, 22.413], [9.124, 5.813, 12.707], [9.938, 7.181, 20.657], [4.872, 8.938, 14.008], [1.191, 4.414, 22.424], [1.188, 1.604, 22.474], [8.188, 1.607, 22.473], [4.709, 3.049, 18.813], [8.185, 6.859, 22.471], [6.446, 4.46, 20.464], [4.69, 1.605, 22.466], [8.055, 5.436, 18.128], [4.689, 3.046, 20.941], [6.446, 9.709, 20.458], [3.248, 9.987, 14.526], [1.188, 8.296, 20.939], [1.188, 6.858, 22.471], [8.189, 8.298, 20.939], [9.767, 9.8, 18.303], [1.701, 6.359, 14.314], [1.176, 9.047, 18.708], [4.331, 0.946, 15.447], [9.43, 8.776, 16.525], [9.939, 10.958, 22.045], [3.114, 9.817, 18.272], [10.234, 0.664, 16.951], [10.12, 3.47, 16.581], [2.94, 7.182, 20.657], [6.441, 10.961, 22.043], [9.941, 9.71, 20.458], [8.161, 2.983, 18.853], [8.557, 6.962, 16.96], [2.27, 3.74, 16.4], [1.188, 3.049, 20.948], [8.191, 3.05, 20.946], [2.938, 10.957, 22.043], [8.194, 4.416, 22.423], [7.836, 10.814, 18.465], [6.359, 8.714, 11.757], [2.938, 5.71, 22.048], [6.442, 1.932, 20.654], [3.642, 8.915, 16.524], [4.69, 6.858, 22.474], [8.192, 9.664, 22.415], [4.377, 6.968, 16.717], [2.938, 9.709, 20.456], [5.078, 10.857, 18.393], [8.41, 9.773, 13.728], [3.136, 7.85, 11.253], [6.382, 5.809, 18.942], [8.4, 8.131, 12.685], [3.198, 0.527, 10.769], [3.392, 5.474, 13.522], [8.397, 2.761, 15.717], [8.739, 7.458, 10.846], [8.295, 8.272, 18.757], [6.052, 5.067, 13.983], [4.592, 3.717, 13.316], [9.989, 8.548, 9.723], [1.468, 8.827, 15.234], [6.496, 10.045, 16.213], [4.585, 5.906, 15.117], [6.595, 2.147, 16.418]]}, "notes_on_the_results": {"known_limit": "The melt's height was fixed by an assumed volume for each oxide, mostly near its crystal's, so the added thickness largely repeats that input, and says little about which volumes suit a glass. Also, the blank's own HfO₂ opens about two Si–O–Si bridges a cell, and leaves about four more oxygens on one Si, so a gain in bridges against the blank needn't mean that a layer makes any. "}, "run_times": ["melt and quench of 2 cells with the learned potential PET-MAD, 64 runs (160 atoms): 1,959 to 4,689 s each on 4 vCPUs (AMD EPYC, Intel Xeon).", "r²SCAN relaxation, 128 runs (160 atoms): 95 to 532 s each on 16 vCPUs (AMD EPYC, Intel Xeon).", "HSE06 single point, 4 runs (160 atoms): 400 to 609 s each on 16 vCPUs (AMD EPYC, Intel Xeon)."]}